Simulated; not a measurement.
{"formula": "Ta5WMo4", "space_group": "P4/mmm", "property": "relaxed structure and formation energy", "method": {"name": "r²SCAN", "program": "dft", "known_error": "On alloys and other crystals with few anions or none in our tests, it missed measured formation enthalpies by 0.05 eV per atom and volumes by 1.5% on average. Its competing phases and elements may have used any of our builds. Put on one zero, their energies agreed within 0.13 meV per atom in nine of ten, but about one magnetic run in fifty ended in another state."}, "notes": ["A learned potential took the relaxation's first steps, and DFT finished it. No distortion of lower symmetry was looked for, except any that an order of spins or orbitals brings, so the crystal may be unstable against one.", "The values with spin–orbit coupling rest on a further run, with no atom moved. All the others leave it out.", "The hull is built from a list of measured and predicted phases of these elements, in the same method. Most of those were relaxed by a learned potential and then loosely by DFT, which in a few left the potential's cell as it was.", "In our tests the cohesive energies of 22 transition metals missed by 0.4 eV per atom on average, and a compound carries its elements' errors in proportion.", "The states at the Fermi level are averaged over about 0.1 eV.", "A label such as Ta1 counts that element's sites, in the structure's order.", "The formation energy is relative to bcc Ta, bcc W and bcc Mo.", "Our list of phases has no other structure of this formula, so none was compared."], "values": {"formation_energy_eV_per_atom": -0.176, "energy_above_hull_meV_per_atom": 6, "cohesive_energy_eV_per_atom": 7.2, "band_gap_eV": 0.0, "states_at_fermi_level_per_eV_per_atom": 0.64, "unenhanced_sommerfeld_coefficient_mJ_per_K2_per_mol_of_atoms": 1.51, "density_g_per_cm3": 14.67, "volume_Å3_per_atom": 16.66, "magnetic_order": "none", "formation_energy_with_spin_orbit_eV_per_atom": -0.182, "band_gap_with_spin_orbit_eV": 0.0, "states_at_fermi_level_with_spin_orbit_per_eV_per_atom": 0.65, "dimensions_of_bonding": 3, "is_polar": false, "nearest_neighbours_Å": {"Ta–Mo": 2.78, "Ta–W": 2.79}, "neighbours": {"Ta1": "8 Mo at 2.79 Å and 6 Ta at 3.22 Å", "Ta2": "8 Mo (4 at 2.78 and 4 at 2.79 Å) and 6 Ta at 3.22 Å", "Ta3": "4 Mo at 2.78 Å, 4 W at 2.79 Å and 6 Ta (5 at 3.22 and 1 at 3.25 Å)", "W": "8 Ta at 2.79 Å, 4 W at 3.22 Å and 2 Mo at 3.23 Å", "Mo1": "8 Ta (4 at 2.78 and 4 at 2.79 Å) and 6 Mo at 3.22 Å", "Mo2": "8 Ta (4 at 2.78 and 4 at 2.79 Å), 5 Mo at 3.22 Å and 1 W at 3.23 Å"}, "lowest_mixture_of_other_formulas": [{"formula": "TaMo", "space_group": "Pm-3m", "share_of_atoms": 0.65, "formation_energy_eV_per_atom": -0.199, "structure_is_from": "OQMD"}, {"formula": "Ta4W4Mo", "space_group": "P-3m1", "share_of_atoms": 0.225, "formation_energy_eV_per_atom": -0.137, "structure_is_from": "our own calculations"}, {"formula": "Ta3Mo2", "space_group": "R-3m", "share_of_atoms": 0.125, "formation_energy_eV_per_atom": -0.177, "structure_is_from": "Alexandria"}], "energy_above_that_mixture_meV_per_atom": 6}, "structure": {"cell": {"a": 3.216, "c": 16.114}, "sites": [["Ta", "1a", 0, 0, 0], ["Ta", "2g", 0, 0, 0.1996], ["Ta", "2g", 0, 0, 0.3992], ["W", "1d", 0.5, 0.5, 0.5], ["Mo", "2h", 0.5, 0.5, 0.0999], ["Mo", "2h", 0.5, 0.5, 0.2998]], "relaxed_in": "r²SCAN", "before_relaxation": {"source": "a calculated one from the Alexandria database", "space_group": "P4/mmm", "cell": {"a": 3.233, "c": 16.152}, "sites": [["Ta", "1a", 0, 0, 0], ["Ta", "2g", 0, 0, 0.1996], ["Ta", "2g", 0, 0, 0.3992], ["W", "1d", 0.5, 0.5, 0.5], ["Mo", "2h", 0.5, 0.5, 0.0999], ["Mo", "2h", 0.5, 0.5, 0.2996]]}}, "notes_on_the_results": {"notes": ["The relaxed crystal is itself among the listed phases, one from Alexandria.", "No lower state came from starting with parallel or opposed spins."]}, "run_times": {"relaxation_and_ground_state": ["The learned potential PET-MAD, first guess at the structure, which DFT may not use (10 atoms): 13 s on 4 vCPUs (AMD EPYC).", "r²SCAN single point, 9 runs (10 atoms): from 9 s (256 k-points, light settings) to 23 s (256 k-points, spin-polarised, light settings) on 4 vCPUs (AMD EPYC), summing to 2.5 min.", "r²SCAN single point, 2 runs (20 atoms, 128 k-points, spin-polarised, light settings): 14 to 16 s each on 16 vCPUs (AMD EPYC).", "r²SCAN relaxation, 2 runs (10 atoms): 8 s (256 k-points, 5 steps) and 10 s (512 k-points, 4 steps) on 16 vCPUs (AMD EPYC).", "r²SCAN single point with band energies (10 atoms, 288 k-points, bands at 145 k-points): 11 s on 16 vCPUs (AMD EPYC).", "r²SCAN single point with density of states (10 atoms, 162 k-points, 1,296-point k-mesh for the density of states): 17 s on 4 vCPUs (AMD EPYC).", "r²SCAN+SOC single point with density of states (10 atoms, 162 k-points, 1,296-point k-mesh for the density of states): 26 s on 16 vCPUs (AMD EPYC).", "Together these used 35 vCPU-minutes."]}}